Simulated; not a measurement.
{"formula": "Al4CO4", "space_group": "Cmc2_1", "property": "point defect", "of": {"defect": "N on C's site"}, "method": {"name": "r²SCAN supercell at one k-point, searched from several starting structures in PBEsol, corrected for its size, and set against HSE06's band edges", "program": "VASP 6.6.1, with our DFT code for the band edges and the permittivity, and pydefect 0.10.1 for the correction", "known_error": "Twenty donors' levels were 0.15 eV from measured ones on average, but the seven deeper than 0.1 eV were 0.4 off and the worst 1.4; formation energies were 0.5 eV off for Schottky and Frenkel pairs, nearly all in halides, and a like calculation of neutral oxygen vacancies was 0.8 eV off."}, "notes": ["Charges from +1 to −1 were calculated, in a supercell of 72 atoms whose images lie 10.3 Å apart. There, at one mean-value k-point, away from Γ, VASP relaxed nine defect structures with PBEsol, and then, with r²SCAN, the best at each charge that the defect held. A relaxation stops, often at its first step in the second functional, once it is predicted to gain under 4 meV more in the first or 8 meV in the second, and that gain is counted. One that runs out of steps may have up to 50 meV left. The size correction (after Kumagai and Oba) uses a static permittivity of 5.7 to 6.3 by axis.", "The remaining notes are on the crystal's structure and ground state.", "The gap in r²SCAN is typically 20 to 30% too narrow, by our tests."], "caution": "Some of these results are doubtful; see the notes after them.", "structure": {"cell": {"a": 5.738, "b": 8.539, "c": 9.095}, "sites": [["Al", "4a", 0, 0.0619, 0], ["Al", "4a", 0, 0.3986, 0.0804], ["Al", "8b", 0.2288, 0.3359, 0.7904], ["C", "4a", 0, 0.1952, 0.1747], ["O", "4a", 0, 0.1952, 0.8448], ["O", "4a", 0, 0.4418, 0.7008], ["O", "8b", 0.2449, 0.0652, 0.4661]], "relaxed_in": "r²SCAN", "starting_structure": "a measured one from the Crystallography Open Database"}, "values": {"host_band_gap_eV": 5.18, "stable_charges": [1, 0], "further_charges_may_be_stable": true, "transition_levels": [{"charges": "+1/0", "above_valence_band_eV": null, "below_conduction_band_eV": null}], "formation_energy_with_fermi_level_at_valence_band_top_eV": {"+1": -2.46, "0": null, "-1": 7.67}, "formation_energy_with_fermi_level_in_mid_gap_eV": 0.13, "growth_for_these_energies": {"favours_the_defect": "most", "chemical_potentials_from_elements_at_0_K_eV": {"N": -3.26, "C": -0.53}, "in_equilibrium_with": ["elemental Al", "solid Al₂O₃ from the Materials Project", "solid AlN from the Materials Project"]}, "unpaired_electrons": {"+1": 0, "0": 1}}, "ground_state": {"method": "r²SCAN", "program": "our DFT code", "energy_above_hull_meV_per_atom": 0, "magnetic_order": "none"}, "notes_on_the_results": {"notes": ["Aligned by the mean electrostatic potential, HSE06's valence-band top lies 0.62 eV below r²SCAN's, and its conduction-band bottom 0.22 eV above r²SCAN's, whose gap is 4.35 eV with the supercell's settings. Unless it is said below, a deep level stays put while those edges move, so its depth changes by that edge's shift.", "It isn't known whether the defect can turn negative.", "At a charge of +1, it has 4 Al at 1.89 to 1.97 Å, where C had 4 Al at 1.90 to 1.96 Å. At a charge of 0 the defect has the localised electron. 26% of its orbital is on one N, with 25% in all on two Al and 18% in all on two O nearby. The N's 4 bonds to Al, of 1.89 to 1.97 Å, change by between −0.09 and +0.04 Å. The N moves 0.21 Å relative to those neighbours.", "The following capture's numbers are only for information, and aren't settled, since the energy of one of its two charges isn't. At a charge of 0 the defect can capture a hole from the valence-band top, which frees 4.27 eV. The atoms then move, by 2.1 amu^½ Å in mass-weighted distance, and give 1.54 eV to phonons, so the emission peaks at 2.73 eV. Of that relaxation, 0.31 eV is the correction for the cell's size, mostly for the ions' polarisation beyond it. The motion and its forces are only those within the cell. By the forces that set off that motion, the phonons' mean energy is 72 meV, and so the Huang–Rhys factor is 21. That makes the band 0.78 eV wide at half its height in the cold, and 0.83 eV at 300 K. The two states' parabolas cross 1.2 eV up, which is the classical barrier to capture without light. Any error in HSE06's gap passes into these energies.", "At a charge of 0 the electron is loosely trapped. In our tests such ones came out up to 1.1 eV deeper than in HSE06, so that charge's energy and levels aren't settled.", "These numbers aren't settled, and are only for information. With the Fermi level at the valence-band top, the formation energy came out at 1.81 eV at a charge of 0. A localised carrier's energy is from an orbital of the distorted cell without it, and moves with its band edge from r²SCAN to HSE06. Counted from the valence-band top, the runs put the level (+1/0) at 4.27 eV.", "N₂ and O₂ are taken as no richer than at 1000 K and 1 bar, and all else is at 0 K. With the Fermi level less than 2.46 eV above the valence-band top its energy is below zero, so it would form until it had pushed the Fermi level back.", "Only the nearest neighbours are listed, so longer bonds may be left out. HSE06 often makes so wide a gap too narrow, by a few tenths of an eV or, in the widest, by over 2 eV, so levels may lie further from one edge or both than is given, and one just inside the true gap may be missed. The edges' error also passes into the formation energies of charged states, and of those with a shallow or localised carrier."]}, "run_times": {"this_property": ["Our DFT code, r²SCAN single point (18 atoms, 48 k-points): 21 s on 4 vCPUs (Intel Xeon).", "Our DFT code, HSE06 single point with band energies (18 atoms, 32 k-points, bands at 2 k-points): 55 s on 16 vCPUs (Intel Xeon).", "Our DFT code, r²SCAN single point with band energies (18 atoms, 108 k-points, bands at 4 k-points): 9 s on 4 vCPUs (AMD EPYC).", "Our DFT code, r²SCAN DFPT Γ-point phonons, permittivity and Born charges with their ground state (18 atoms, 48 k-points, further k-points of its own for the field's response): 18 s on 16 vCPUs (AMD EPYC).", "pydefect, finite-size charge corrections, 13 runs: 2 to 4 s each on 4 vCPUs (AMD EPYC), summing to 39 s.", "Its runs, timed or not, include those on the perfect crystal, and any on an element, but not those behind its hull of competing phases."]}}